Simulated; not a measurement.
{"series": "Guests put into the same voids of amorphous Ru₅₀Ta₅₀, in which only the guest changes", "guest": "Al", "host": "amorphous Ru₅₀Ta₅₀", "what": "One extra Al atom, put in turn into each cell's roomiest void and the roomiest that lies 4.5 Å or more from that, and the lowest way that was found out of the place in which it comes to rest. That can be the site of a host atom, which it has pushed away. These are single hops, often uphill or with neighbours moving too, and not a path across the film.", "method": "Plane-wave PAW DFT in our DFT code, in neutral cells at the host's own lattice, with a Gaussian smearing of 0.1 eV and no vibrational terms. r²SCAN relaxed the atoms to about 0.025 eV/Å, and ran climbing-image elastic bands to 0.06, at the one k-point (¼, ¼, ¼) and without the program's default test that a top has only one unstable direction. Its energies are single points with a search for lower electronic states, on a shifted 2×2×2 mesh, with a smooth cutoff centred on 510 eV, and are extrapolated to no smearing. PBEsol and RPBE have the same structures, scaled to the host's volume in that functional, with no relaxation or search of their own, so a very low barrier can come out negative. They start from r²SCAN's state, or for a foreign guest from V to Ni afresh, with a moment on it.", "search": "The learned potential PET-MAD-S 1.6 let the guest fall, up to six times, to any lower state that it found within 2 Å or behind a barrier under 0.3 eV. It then pulled it in up to 16 directions until it rested in a well 2 Å or more away, and relaxed up to six of those paths. r²SCAN ran up to four of the lowest. From r²SCAN's start, another learned potential then made bands to up to 32 points around the guest, and r²SCAN ran up to three of the lowest. Where r²SCAN met a lower start, both searches proposed again from there, for up to six rounds in all. r²SCAN's lowest band from the last start that moves the guest 1.8 Å or more is given, with any that ends in a well preferred.", "definitions": "The solution energy is the cell's with the guest, less the host's and that of an atom of the guest's element. Where the host relaxed to a lower state once the guest was taken out, that state is the reference (host_settled_by_eV). The barrier is the path's top over its start, and the top over the element is the sum of those two. Any settling of the glass along the path counts in its top and end. An element's reference is its crystal, relaxed in each functional: face-centred cubic Al. A rate is (kT/h) exp(−barrier/kT), with that prefactor assumed, for a guest that is already at the start. It ignores the hop back, and so is no rate of diffusion. Neighbours lie within 0.45 Å of the sum of the two covalent radii. Charges and volumes are Bader's, and are null where the program warned of unstable basins at or beside the guest, and for Be, whose charges proved erratic. Moments are Hirshfeld's, and in a host that is otherwise no magnet a small one on the cell alone may be an artefact. atoms_near lists those within 3.6 Å of the guest, by their x, y and z from it in Å. band is at the one k-point, and gives each image's distance of the guest from its start in Å, and its energy in eV. Of the other bands, an unfinished one was usually stopped as too high, so its top is no saddle, and one to no well ends under 0.05 eV below its top. band's_warnings are the program's own codes. estimated_change_at_a_relaxed_volume_eV comes from the pressures and the bulk modulus, and isn't included in any value.", "lab_check": "This missed its check. In 16 scored cases in glasses of metals alone, the main method's mean barrier was on average 48% from the measured activation energy of diffusion (Hahn et al., 1987; Dörner and Mehrer, 1991; Sharma et al., 1994; Faupel et al., 2003; Rigoni et al., 2024), and too low in all, where our mark was 20%. So these single hops' barriers and rates shouldn't be taken for those of long-range diffusion. Changes between guests in one glass were off by a mean of 0.18 eV, or 65% of their measured size, and 8 of the 8 over 0.3 eV had the right sign. Ag's mean barrier in CuZr was 32% over a doubtful measurement that we had set aside beforehand. No solution energy was checked.", "known_errors": "Sites differ, so in nitrides and carbides a case's mean solution energy has a standard error of about 0.24 eV (34% of its typical size), and its mean barrier one of 0.23 eV (18%). In other hosts those are 0.16 eV (26%) and 0.18 eV (16%). A missed path leaves a barrier too high, and a missed site leaves a solution energy too high and usually its barrier too low. A settling of the glass that no run exposed counts as binding, and leaves a solution energy too low. The later rounds of the search lowered the first round's top by over 0.1 eV in 161 of 791 voids. In 5% of hops the motion across the top is chiefly the host's, so the barrier of the guest's own step may differ. In 15 cases, a search twice as hard from another seed moved 90 solution energies by a mean of 0.24 eV (31% of their mean size): 22 down and 14 up by over 0.1 eV, and at worst by 2.0. It moved 88 barriers by a mean of 0.29 eV (22% of their mean size): 22 down and 24 up by over 0.1 eV, and at worst by 2.5. It moved those 15 cases' mean barriers by a mean of 0.16 eV (12% of their mean size). Going from the one k-point to the mesh moved 1309 barriers of voids and vacancies by a mean of 0.05 eV (5% of their mean size), and a 3×3×3 mesh then moved 16 voids' barriers by a mean of 0.02 eV (1% of their mean size). VASP's r²SCAN, on the same structures, differed from 23 barriers by a mean of 0.005 eV (0.5% of their mean size). The test of a top's order left 13 voids' barriers unchanged, 12 of them in metallic glasses. Three more, in trial cells of nitrides, gave no comparison, as the repeat found a lower start. No larger cell was tried.", "the_host": {"cells": "3 periodic cells with no surface, chosen from four or five for a low energy and no strong Bragg peak, though so small a cell can be partly ordered or demixed. Learned potentials quenched them from the melt (NEP89, under 1 GPa, at about 9 K/ps; PET-MAD-S 1.6 at about 60 and 70 K/ps). The learned PET-MAD-S 1.6 annealed each briefly and kept whichever of 550 or more local disturbances, swaps of unlike atoms among them, lowered it, and r²SCAN relaxed it to about zero stress. Such a glass can still settle further, and a deposited film can be more porous, less pure or crystalline.", "atoms_in_a_cell": {"Ru": 50, "Ta": 50}, "in_r²SCAN_without_spin": {"density_g_cm3": 14.5, "one_cell's_rough_bulk_modulus_GPa": 250, "states_at_the_Fermi_level_per_eV_and_atom": 0.72, "mean_Bader_charges_e": {"Ru": -1.0, "Ta": 1.0}}}, "over_the_voids": {"solution_energy_eV": {"count": 6, "mean": {"r²SCAN": -0.41, "PBEsol": -0.34, "RPBE": -0.36}, "r²SCAN's_range": [-1.18, 0.22], "r²SCAN's_standard_error": 0.24, "methods'_agreement_beyond_0.05_eV": {"on_each_member's_sign": {"agree": 6, "disagree": 0}, "on_each_pair's_order": {"agree": 14, "disagree": 0, "too_close_to_tell": 1}}}, "barrier_eV": {"count": 6, "mean": {"r²SCAN": 1.37, "PBEsol": 1.33, "RPBE": 1.24}, "r²SCAN's_range": [0.54, 2.08], "r²SCAN's_standard_error": 0.29, "methods'_agreement_beyond_0.05_eV": {"on_each_member's_sign": {"agree": 6, "disagree": 0}, "on_each_pair's_order": {"agree": 12, "disagree": 1, "too_close_to_tell": 2}}}, "top_over_the_element_eV": {"count": 6, "mean": {"r²SCAN": 0.97, "PBEsol": 0.99, "RPBE": 0.88}, "r²SCAN's_range": [0.14, 1.74], "r²SCAN's_standard_error": 0.21, "methods'_agreement_beyond_0.05_eV": {"on_each_member's_sign": {"agree": 6, "disagree": 0}, "on_each_pair's_order": {"agree": 13, "disagree": 0, "too_close_to_tell": 2}}}}, "voids": [{"cell": 1, "solution_energy_eV": {"r²SCAN": -1.01, "PBEsol": -0.9, "RPBE": -0.92}, "barrier_eV": {"r²SCAN": 1.96, "PBEsol": 1.83, "RPBE": 1.75}, "top_over_the_element_eV": {"r²SCAN": 0.95, "PBEsol": 0.93, "RPBE": 0.83}, "end_over_start_eV": {"r²SCAN": 1.74, "PBEsol": 1.75, "RPBE": 1.63}, "log10_of_the_hop's_rate_per_s": {"100 °C": {"r²SCAN": -13.6, "PBEsol": -11.8, "RPBE": -10.7, "spread": 2.9}, "400 °C": {"r²SCAN": -1.5, "PBEsol": -0.5, "RPBE": 0.1, "spread": 1.6}}, "in_r²SCAN": {"start's_distance_from_the_void_Å": 0.9, "at_the_start": {"neighbours": {"Ru": {"count": 6, "shortest_Å": 2.36, "mean_Å": 2.63}, "Ta": {"count": 5, "shortest_Å": 2.54, "mean_Å": 2.78}}, "charge_e": 1.61, "volume_Å³": 6.5, "moment_μB": 0.0, "atoms_near": "Ru 1.64 -1.61 0.55; Ta -1.16 1.80 -1.37; Ru -2.46 -0.81 0.13; Ru 1.36 0.62 2.17; Ru -1.47 1.36 1.73; Ta -0.61 -1.17 2.31; Ru -0.96 -1.08 -2.28; Ta 1.33 -0.06 -2.50; Ru 2.35 1.41 -0.71; Ta 0.50 2.73 0.80; Ta -0.70 -2.90 -0.17"}, "host_atoms_displaced_over_1_Å_at_the_start": {}, "rise_in_the_cell's_pressure_on_insertion_GPa": 2.11, "estimated_change_at_a_relaxed_volume_eV": {"solution_energy": -0.08, "barrier": -0.08}, "at_the_top": {"neighbours": {"Ru": {"count": 3, "shortest_Å": 2.46, "mean_Å": 2.57}, "Ta": {"count": 6, "shortest_Å": 2.71, "mean_Å": 2.94}}, "charge_e": 1.26, "volume_Å³": 9.4, "moment_μB": 0.0, "atoms_near": "Ru -0.97 -2.26 -0.09; Ru 0.53 0.29 2.40; Ta 2.08 1.67 0.46; Ta 1.36 0.82 -2.20; Ta -2.57 0.83 -0.36; Ru -1.41 -0.45 -2.36; Ta 0.97 -2.20 1.78; Ta -0.64 3.04 0.78; Ru -1.95 1.28 2.24; Ta -1.95 -1.40 2.23; Ru -1.04 2.45 -2.04; Ru 0.66 -2.23 -2.51; Ru 2.99 -0.48 1.60"}, "moving_most_across_the_top": "the guest", "at_the_end": {"neighbours": {"Ru": {"count": 3, "shortest_Å": 2.3, "mean_Å": 2.51}, "Ta": {"count": 6, "shortest_Å": 2.59, "mean_Å": 2.75}}, "charge_e": 1.29, "volume_Å³": 8.1, "moment_μB": 0.0}, "jump_Å": 2.46, "neighbours_left_behind": 6, "other_atoms_that_moved_over_1_Å": ["Ru 1.5"], "band": [[0.0, 0.0], [0.1, 0.17], [0.3, 0.39], [0.4, 0.41], [0.9, 1.08], [1.4, 1.72], [1.9, 1.96], [2.2, 1.93], [2.4, 1.73], [2.5, 1.67]], "other_bands'_tops_eV": ["1.96", "2.27 (unfinished)", "2.31 (unfinished)", "2.43 (unfinished)"], "moved_with_spin": false, "rise_in_the_cell's_pressure_from_start_to_top_GPa": 0.78}}, {"cell": 1, "solution_energy_eV": {"r²SCAN": -0.18, "PBEsol": -0.25, "RPBE": -0.19}, "barrier_eV": {"r²SCAN": 1.91, "PBEsol": 2.08, "RPBE": 1.84}, "top_over_the_element_eV": {"r²SCAN": 1.74, "PBEsol": 1.83, "RPBE": 1.65}, "end_over_start_eV": {"r²SCAN": 1.51, "PBEsol": 1.73, "RPBE": 1.46}, "log10_of_the_hop's_rate_per_s": {"100 °C": {"r²SCAN": -13.0, "PBEsol": -15.2, "RPBE": -12.0, "spread": 3.2}, "400 °C": {"r²SCAN": -1.2, "PBEsol": -2.5, "RPBE": -0.6, "spread": 1.9}}, "in_r²SCAN": {"start's_distance_from_the_void_Å": 0.3, "at_the_start": {"neighbours": {"Ru": {"count": 6, "shortest_Å": 2.4, "mean_Å": 2.57}, "Ta": {"count": 4, "shortest_Å": 2.55, "mean_Å": 2.78}}, "charge_e": 1.77, "volume_Å³": 5.8, "moment_μB": 0.0, "atoms_near": "Ru -0.62 0.04 -2.32; Ru -1.82 -1.61 0.12; Ru -0.02 2.48 0.22; Ru 0.91 -1.67 1.63; Ta 2.31 0.68 0.82; Ru -0.38 0.81 2.50; Ta -2.28 1.26 0.62; Ta 0.46 -2.49 -0.95; Ru 2.11 -0.38 -1.97; Ta 1.04 2.06 -2.19"}, "host_atoms_displaced_over_1_Å_at_the_start": {}, "rise_in_the_cell's_pressure_on_insertion_GPa": 1.97, "estimated_change_at_a_relaxed_volume_eV": {"solution_energy": -0.07, "barrier": -0.13}, "at_the_top": {"neighbours": {"Ru": {"count": 4, "shortest_Å": 2.32, "mean_Å": 2.49}, "Ta": {"count": 4, "shortest_Å": 2.59, "mean_Å": 2.77}}, "charge_e": 1.62, "volume_Å³": 7.0, "moment_μB": 0.0, "atoms_near": "Ru -0.05 -2.27 0.48; Ru 1.39 1.92 0.22; Ru 0.97 -0.68 -2.08; Ta -0.62 1.55 1.97; Ta -1.71 -0.93 -1.81; Ta -0.47 2.26 -1.68; Ru 1.19 0.01 2.63; Ta -2.59 -1.12 0.96; Ta 3.32 -0.06 0.66; Ta -3.17 1.28 -0.83"}, "moving_most_across_the_top": "the guest", "at_the_end": {"neighbours": {"Ru": {"count": 5, "shortest_Å": 2.45, "mean_Å": 2.7}, "Ta": {"count": 5, "shortest_Å": 2.63, "mean_Å": 2.72}}, "charge_e": 1.4, "volume_Å³": 7.6, "moment_μB": 0.0}, "jump_Å": 2.36, "neighbours_left_behind": 6, "other_atoms_that_moved_over_1_Å": ["Ta 2.0", "Ru 1.2"], "band": [[0.0, 0.0], [0.1, 0.07], [0.2, 0.29], [0.4, 0.64], [0.6, 0.97], [0.9, 1.32], [1.3, 1.74], [1.6, 1.85], [1.8, 1.8], [2.2, 1.54], [2.4, 1.44]], "other_bands'_tops_eV": ["1.90", "2.19", "2.26 (unfinished)", "2.26 (unfinished)", "2.38 (unfinished)"], "moved_with_spin": false, "rise_in_the_cell's_pressure_from_start_to_top_GPa": 1.24}}, {"cell": 2, "took_the_site_of_a_host_atom": "Ta", "solution_energy_eV": {"r²SCAN": -1.18, "PBEsol": -1.08, "RPBE": -1.03}, "barrier_eV": {"r²SCAN": 2.08, "PBEsol": 1.98, "RPBE": 1.84}, "top_over_the_element_eV": {"r²SCAN": 0.9, "PBEsol": 0.9, "RPBE": 0.81}, "end_over_start_eV": {"r²SCAN": 0.53, "PBEsol": 0.57, "RPBE": 0.53}, "log10_of_the_hop's_rate_per_s": {"100 °C": {"r²SCAN": -15.2, "PBEsol": -13.8, "RPBE": -11.9, "spread": 3.3}, "400 °C": {"r²SCAN": -2.4, "PBEsol": -1.7, "RPBE": -0.6, "spread": 1.8}}, "in_r²SCAN": {"start's_distance_from_the_void_Å": 1.9, "at_the_start": {"neighbours": {"Ru": {"count": 4, "shortest_Å": 2.55, "mean_Å": 2.7}, "Ta": {"count": 7, "shortest_Å": 2.82, "mean_Å": 3.03}}, "charge_e": 1.4, "volume_Å³": 9.0, "moment_μB": 0.0, "atoms_near": "Ru -1.33 0.85 2.01; Ru 2.29 -1.36 0.00; Ru -0.77 0.96 -2.50; Ru 0.75 2.42 1.21; Ta 0.83 -0.98 -2.51; Ta -2.83 -0.19 0.20; Ta 2.39 1.25 -0.93; Ta -0.92 -1.70 2.44; Ta 1.42 0.33 2.81; Ta 0.23 -3.18 -0.36; Ta 0.16 2.97 -1.24; Ru -1.71 -1.70 -2.13; Ru -2.19 -2.73 0.37; Ru -2.53 2.28 -1.00"}, "host_atoms_displaced_over_1_Å_at_the_start": {"Ru": 1, "Ta": 2}, "rise_in_the_cell's_pressure_on_insertion_GPa": 2.31, "estimated_change_at_a_relaxed_volume_eV": {"solution_energy": -0.12, "barrier": -0.13}, "at_the_top": {"neighbours": {"Ru": {"count": 4, "shortest_Å": 2.36, "mean_Å": 2.64}, "Ta": {"count": 3, "shortest_Å": 2.68, "mean_Å": 2.72}}, "charge_e": 1.35, "volume_Å³": 9.4, "moment_μB": 0.0, "atoms_near": "Ru 1.46 1.85 -0.03; Ru -2.44 0.13 -0.03; Ta 2.13 -0.41 1.57; Ta -0.37 -2.52 0.89; Ru -0.94 2.47 -0.58; Ta -1.55 -1.22 -1.96; Ru 0.25 1.54 2.61; Ta 0.49 1.97 -2.77; Ta -1.94 2.24 1.74; Ta 2.85 0.57 -1.92; Ru 2.65 -2.04 -1.04"}, "moving_most_across_the_top": "the guest", "at_the_end": {"neighbours": {"Ru": {"count": 4, "shortest_Å": 2.47, "mean_Å": 2.56}, "Ta": {"count": 6, "shortest_Å": 2.68, "mean_Å": 2.76}}, "charge_e": 1.28, "volume_Å³": 8.0, "moment_μB": 0.0}, "jump_Å": 2.64, "neighbours_left_behind": 6, "other_atoms_that_moved_over_1_Å": ["Ta 2.2", "Ru 2.2"], "band": [[0.0, 0.0], [0.1, 0.13], [0.2, 0.22], [0.5, 0.37], [0.6, 1.35], [0.7, 1.52], [1.6, 1.95], [2.4, 1.47], [2.6, 0.79], [2.6, 0.39], [2.6, 0.45]], "band's_warnings": ["neb_end_point"], "other_bands'_tops_eV": ["3.06 (unfinished)", "3.17 (unfinished)", "3.33 (unfinished)", "4.19 (unfinished)"], "moved_with_spin": false, "rise_in_the_cell's_pressure_from_start_to_top_GPa": 1.07}}, {"cell": 2, "solution_energy_eV": {"r²SCAN": 0.11, "PBEsol": 0.23, "RPBE": 0.15}, "barrier_eV": {"r²SCAN": 1.13, "PBEsol": 1.04, "RPBE": 1.01}, "top_over_the_element_eV": {"r²SCAN": 1.24, "PBEsol": 1.26, "RPBE": 1.17}, "end_over_start_eV": {"r²SCAN": 0.75, "PBEsol": 0.61, "RPBE": 0.64}, "log10_of_the_hop's_rate_per_s": {"100 °C": {"r²SCAN": -2.3, "PBEsol": -1.1, "RPBE": -0.8, "spread": 1.5}, "400 °C": {"r²SCAN": 4.7, "PBEsol": 5.4, "RPBE": 5.6, "spread": 0.9}}, "in_r²SCAN": {"start's_distance_from_the_void_Å": 1.0, "at_the_start": {"neighbours": {"Ru": {"count": 4, "shortest_Å": 2.45, "mean_Å": 2.51}, "Ta": {"count": 6, "shortest_Å": 2.53, "mean_Å": 2.75}}, "charge_e": 1.61, "volume_Å³": 6.3, "moment_μB": 0.0, "atoms_near": "Ru -0.77 -2.24 -0.64; Ru -0.64 2.08 -1.17; Ru 1.48 -0.03 2.00; Ta -1.42 -0.84 1.92; Ta 2.03 1.17 -1.06; Ru 2.08 -1.49 -0.53; Ta -0.36 -0.66 -2.62; Ta 0.28 2.42 1.37; Ta -2.72 0.21 -0.65; Ta 0.70 -2.67 1.33; Ru -2.49 2.08 1.20"}, "host_atoms_displaced_over_1_Å_at_the_start": {}, "rise_in_the_cell's_pressure_on_insertion_GPa": 2.3, "estimated_change_at_a_relaxed_volume_eV": {"solution_energy": -0.12, "barrier": -0.04}, "at_the_top": {"neighbours": {"Ru": {"count": 3, "shortest_Å": 2.38, "mean_Å": 2.51}, "Ta": {"count": 5, "shortest_Å": 2.57, "mean_Å": 2.74}}, "charge_e": 1.53, "volume_Å³": 7.4, "moment_μB": 0.0, "atoms_near": "Ru -0.37 2.35 0.09; Ru -0.30 -2.41 0.71; Ta 0.32 -1.83 -1.77; Ru 2.26 -1.21 0.50; Ta 2.25 1.31 0.24; Ta -2.61 0.37 0.42; Ta -0.89 -0.58 2.56; Ta -1.37 1.71 -2.15; Ru 2.46 -0.09 -2.07; Ru -2.08 -0.65 -2.39; Ru 1.60 0.24 3.00"}, "moving_most_across_the_top": "the guest", "at_the_end": {"neighbours": {"Ru": {"count": 4, "shortest_Å": 2.47, "mean_Å": 2.74}, "Ta": {"count": 8, "shortest_Å": 2.55, "mean_Å": 2.95}}, "charge_e": 1.53, "volume_Å³": 7.8, "moment_μB": 0.0}, "jump_Å": 2.04, "neighbours_left_behind": 4, "other_atoms_that_moved_over_1_Å": ["Ta 1.8", "Ru 1.6"], "band": [[0.0, 0.0], [0.0, 0.19], [0.0, 0.45], [0.1, 0.46], [0.3, 0.57], [0.7, 0.91], [1.1, 1.12], [1.5, 1.04], [1.7, 0.92], [1.9, 0.78], [2.0, 0.71]], "other_bands'_tops_eV": ["1.12", "1.12", "1.12", "1.49 (unfinished)", "1.60 (unfinished)"], "moved_with_spin": false, "rise_in_the_cell's_pressure_from_start_to_top_GPa": 0.41}}, {"cell": 3, "solution_energy_eV": {"r²SCAN": 0.22, "PBEsol": 0.31, "RPBE": 0.19}, "barrier_eV": {"r²SCAN": 0.61, "PBEsol": 0.55, "RPBE": 0.54}, "top_over_the_element_eV": {"r²SCAN": 0.83, "PBEsol": 0.86, "RPBE": 0.73}, "end_over_start_eV": {"r²SCAN": -0.07, "PBEsol": -0.11, "RPBE": -0.08}, "log10_of_the_hop's_rate_per_s": {"100 °C": {"r²SCAN": 4.7, "PBEsol": 5.4, "RPBE": 5.6, "spread": 0.9}, "400 °C": {"r²SCAN": 8.6, "PBEsol": 9.0, "RPBE": 9.1, "spread": 0.5}}, "in_r²SCAN": {"start's_distance_from_the_void_Å": 0.4, "at_the_start": {"neighbours": {"Ru": {"count": 3, "shortest_Å": 2.48, "mean_Å": 2.66}, "Ta": {"count": 8, "shortest_Å": 2.56, "mean_Å": 2.82}}, "charge_e": 1.19, "volume_Å³": 8.5, "moment_μB": 0.0, "atoms_near": "Ru -0.94 -1.67 -1.58; Ru -1.67 1.85 0.33; Ta 1.81 -1.77 -0.37; Ta -0.10 1.15 2.31; Ta 0.04 1.74 -2.00; Ta -2.07 -1.05 1.40; Ta 2.62 0.62 0.84; Ta -2.62 0.13 -1.29; Ru 0.98 2.79 0.40; Ta 0.54 -1.74 2.41; Ta 1.07 -0.91 -3.02; Ru -0.50 -3.40 0.53"}, "host_atoms_displaced_over_1_Å_at_the_start": {"Ta": 1}, "rise_in_the_cell's_pressure_on_insertion_GPa": 2.75, "estimated_change_at_a_relaxed_volume_eV": {"solution_energy": -0.15, "barrier": 0.0}, "at_the_top": {"neighbours": {"Ru": {"count": 3, "shortest_Å": 2.55, "mean_Å": 2.67}, "Ta": {"count": 5, "shortest_Å": 2.48, "mean_Å": 2.65}}, "charge_e": 1.29, "volume_Å³": 8.4, "moment_μB": 0.0, "atoms_near": "Ta -1.12 1.44 -1.68; Ta 0.94 -2.25 0.46; Ru 0.36 2.34 0.93; Ta 2.19 0.10 1.55; Ru -2.27 1.25 0.83; Ru -1.50 -2.06 -0.97; Ta -0.59 0.43 2.64; Ta 0.39 -1.37 -2.50; Ru 1.65 1.12 -2.69; Ta 3.03 -0.62 -1.33; Ta -3.34 -0.45 -0.79; Ta -2.46 -1.67 1.79"}, "moving_most_across_the_top": "the guest", "at_the_end": {"neighbours": {"Ru": {"count": 2, "shortest_Å": 2.46, "mean_Å": 2.46}, "Ta": {"count": 6, "shortest_Å": 2.59, "mean_Å": 2.74}}, "charge_e": 1.28, "volume_Å³": 8.4, "moment_μB": 0.0}, "jump_Å": 2.55, "neighbours_left_behind": 6, "other_atoms_that_moved_over_1_Å": [], "band": [[0.0, 0.0], [0.2, 0.15], [0.5, 0.45], [1.0, 0.65], [1.8, 0.27], [2.2, 0.09], [2.5, -0.07]], "other_bands'_tops_eV": ["0.65", "0.68", "1.32 (unfinished)", "1.48 (unfinished)"], "moved_with_spin": false, "rise_in_the_cell's_pressure_from_start_to_top_GPa": 0.04}}, {"cell": 3, "solution_energy_eV": {"r²SCAN": -0.4, "PBEsol": -0.33, "RPBE": -0.37}, "barrier_eV": {"r²SCAN": 0.54, "PBEsol": 0.5, "RPBE": 0.48}, "top_over_the_element_eV": {"r²SCAN": 0.14, "PBEsol": 0.17, "RPBE": 0.11}, "end_over_start_eV": {"r²SCAN": 0.04, "PBEsol": -0.05, "RPBE": 0.0}, "log10_of_the_hop's_rate_per_s": {"100 °C": {"r²SCAN": 5.6, "PBEsol": 6.1, "RPBE": 6.4, "spread": 0.8}, "400 °C": {"r²SCAN": 9.1, "PBEsol": 9.4, "RPBE": 9.6, "spread": 0.5}}, "in_r²SCAN": {"start's_distance_from_the_void_Å": 0.6, "at_the_start": {"neighbours": {"Ru": {"count": 5, "shortest_Å": 2.36, "mean_Å": 2.53}, "Ta": {"count": 5, "shortest_Å": 2.62, "mean_Å": 2.8}}, "charge_e": 1.85, "volume_Å³": 5.6, "moment_μB": 0.0, "atoms_near": "Ru 1.90 -1.36 0.38; Ru -1.33 1.27 1.52; Ru -1.07 0.17 -2.21; Ru 1.87 0.53 -1.73; Ta -0.39 -2.18 -1.41; Ta -0.17 2.57 -0.61; Ta 0.53 -0.17 2.62; Ru -0.54 -2.51 1.23; Ta -2.92 -0.34 -0.40; Ta 2.52 1.67 0.57; Ta -2.19 -1.01 2.55"}, "host_atoms_displaced_over_1_Å_at_the_start": {}, "rise_in_the_cell's_pressure_on_insertion_GPa": 2.12, "estimated_change_at_a_relaxed_volume_eV": {"solution_energy": -0.09, "barrier": -0.02}, "at_the_top": {"neighbours": {"Ru": {"count": 5, "shortest_Å": 2.37, "mean_Å": 2.58}, "Ta": {"count": 4, "shortest_Å": 2.58, "mean_Å": 2.89}}, "charge_e": 1.65, "volume_Å³": 6.9, "moment_μB": 0.0, "atoms_near": "Ru 2.12 0.47 -0.97; Ru 1.41 -1.64 1.19; Ru -2.31 -0.16 -0.86; Ta -0.53 2.45 0.61; Ta -1.05 -2.42 0.02; Ru -1.44 0.51 2.22; Ru 0.17 1.85 -2.22; Ta 2.24 1.46 1.62; Ta 1.13 -0.83 -2.90; Ta 0.38 -0.62 3.44"}, "moving_most_across_the_top": "the guest", "at_the_end": {"neighbours": {"Ru": {"count": 5, "shortest_Å": 2.42, "mean_Å": 2.6}, "Ta": {"count": 5, "shortest_Å": 2.67, "mean_Å": 2.85}}, "charge_e": 1.7, "volume_Å³": 6.6, "moment_μB": 0.0}, "jump_Å": 2.04, "neighbours_left_behind": 5, "other_atoms_that_moved_over_1_Å": ["Ru 1.6", "Ta 1.1"], "band": [[0.0, 0.0], [0.1, 0.03], [0.3, 0.2], [0.5, 0.42], [0.8, 0.47], [1.1, 0.51], [1.5, 0.39], [1.8, 0.08], [2.0, -0.03]], "other_bands'_tops_eV": ["0.51", "1.19 (unfinished)", "1.74 (unfinished)", "2.15 (unfinished)"], "moved_with_spin": false, "rise_in_the_cell's_pressure_from_start_to_top_GPa": 0.18}}], "run_times": ["a search for paths on the learned potential PET-MAD-S 1.6 (101 atoms): 3,865 s on 16 vCPUs (AMD EPYC).", "r²SCAN relaxations and elastic bands in our DFT code, for a guest in a void, 14 runs (101 atoms): 40 to 152 s each on one H200.", "searches for saddles and their ends with a learned potential, and not DFT, 6 runs (101 atoms): 56 to 152 s each on one shared H100.", "searches for lower electronic states, and single points in r²SCAN, PBEsol and RPBE, in our DFT code, 9 runs (100 to 101 atoms): 46 to 160 s each on one H200.", "a search for paths on the learned potential PET-MAD-S 1.6, 2 runs (101 atoms): 1,393 to 2,203 s each on 4 vCPUs (AMD EPYC, Intel Xeon).", "r²SCAN relaxation of an element's crystal in our DFT code (1 atoms): 6 s on 8 vCPUs (AMD EPYC).", "PBEsol relaxation of an element's crystal in our DFT code (1 atoms): 5 s on 8 vCPUs (AMD EPYC).", "RPBE relaxation of an element's crystal in our DFT code (1 atoms): 6 s on 8 vCPUs (AMD EPYC)."]}